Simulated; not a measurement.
{"formula": "Pr2NiZrO6", "space_group": "P2_1/c", "property": "orbital make-up of the electronic states", "method": {"name": "r²SCAN+U (U = 2.4 eV on Ni), with Löwdin's projections of the states", "program": "our DFT code", "known_error": "In our tests on eleven compounds of Cr to Ni, VASP's U, which acts on other orbitals than our DFT code's, gave the d states 1 to 9 points more of the valence edge, in one made the lowest empty state another band's, and moved the d states' centre up by up to 0.4 eV and the anion's p down by up to 0.6 in the five where those were compared, while another choice of orbitals often changes a share by 10 to 60% of itself."}, "notes": ["Our DFT code projects the states on free atoms' orbitals, made orthogonal by Löwdin's method, and our own script averages over energy, so counts and shares are approximate.", "A shell's centre is the mean energy of the middle 80% of its filled states, over all its element's atoms, and its marks are the means around their 10% and 90% points. Its count includes its share of the bonds, so a formally empty shell has one too.", "What a shell has below the lowest energy that is counted, as in the 2s bands of N, O and F, is left out, so its count can be short.", "Energies are from the valence-band top, and states are counted down to −12 eV. A shell may have gaps between its marks, so its centre is a mean and needn't be a level. Weight in a distant band can pull a mark far out, and the centre too.", "The U lowers the filled states of the shell that it acts on and raises the empty ones, so these figures depend on its size.", "The shares of the highest filled and the lowest empty state are means over any states that are degenerate with them. Those within 0.3 eV can differ, since a flatter band nearby can outweigh that state.", "The rest of the states lies in shells that aren't named, such as most elements' outer s, or in no orbital, as between the atoms. Most metals' empty p shells aren't projected on, so their neighbours' counts and shares take in part of that weight.", "The d shell of Pr is wide enough to take in part of the neighbours' states, so its weight in the filled states can be too high.", "The remaining notes are on the crystal's structure and ground state.", "Pr is calculated as trivalent, with its 4f electrons held in the core, so their moment and levels are left out. Its PAW file is pslibrary's, regenerated with an added f projector that was set by agreement with VASP.", "Pr's filled 4f level can really lie above the anions' bands, and narrow the gap greatly.", "In our tests on oxides of divalent Mn or Ni, the gap in r²SCAN with a U was mostly too narrow, by up to 1.8 eV.", "r²SCAN+U can choose the wrong magnetic order, or give one to a crystal that really has none."], "structure": {"cell": {"a": 5.595, "b": 5.804, "c": 9.717, "beta": 124.47}, "sites": [["Pr", "4e", 0.2329, 0.056, 0.7486], ["Ni", "2a", 0, 0, 0], ["Zr", "2d", 0.5, 0, 0.5], ["O", "4e", 0.1492, 0.2005, 0.4481], ["O", "4e", 0.2453, 0.7047, 0.4453], ["O", "4e", 0.3517, 0.0341, 0.2498]], "relaxed_in": "r²SCAN+U (U = 2.4 eV on Ni)", "starting_structure": "a calculated one from the Open Quantum Materials Database"}, "values": {"filled_shells": {"Pr 5d": {"electrons_per_atom": 1.2, "centre_eV": -2.7, "lower_mark_eV": -4.1, "upper_mark_eV": -1.1}, "Ni 3d": {"electrons_per_atom": 8.2, "centre_eV": -2.29, "lower_mark_eV": -4.7, "upper_mark_eV": -0.5}, "Zr 4d": {"electrons_per_atom": 1.8, "centre_eV": -3.1, "lower_mark_eV": -4.4, "upper_mark_eV": -1.6}, "O 2p": {"electrons_per_atom": 5.0, "centre_eV": -2.13, "lower_mark_eV": -4.0, "upper_mark_eV": -0.6}}, "shares_within_0.3_eV_of_the_valence_band_top_percent": {"O 2p": 70, "Ni 3d": 23, "Zr 4d": 2, "Pr 5d": 2, "the rest": 4}, "shares_within_0.3_eV_of_the_conduction_band_bottom_percent": {"Ni 3d": 66, "Zr 4d": 15, "O 2p": 8, "Pr 5d": 8, "the rest": 3}, "shares_of_the_highest_filled_state_percent": {"O 2p": 69, "Ni 3d": 24, "Pr 5d": 2, "Zr 4d": 1, "the rest": 3}, "shares_of_the_lowest_empty_state_percent": {"Ni 3d": 55, "Zr 4d": 24, "Pr 5d": 12, "O 2p": 6, "the rest": 3}}, "ground_state": {"method": "r²SCAN+U", "program": "our DFT code", "energy_above_hull_meV_per_atom": 8, "magnetic_order_without_4f_moments": "antiferromagnetic"}, "run_times": {"this_property": ["Our DFT code, r²SCAN+U single point with density of states (40 atoms, 45 k-points, 360-point k-mesh for the density of states, spin-polarised): 5.0 min on 16 vCPUs (AMD EPYC)."]}}